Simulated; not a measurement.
{"formula": "Y5Mg4Al", "space_group": "P4/mmm", "property": "surface energy and work function", "of": {"face": "(0 0 1)", "terminations": ["Y, with Al at 1.74 Å beneath it as cut", "Mg, with Y at 1.94 Å, Mg at 3.90 Å, Y at 5.87 Å and Mg at 7.84 Å beneath it as cut"]}, "method": {"name": "r²SCAN on a slab", "program": "dft", "known_error": "In our r²SCAN tests on four faces of Fe and Ni, work functions were 0.25 to 1.0 eV too low, and Fe's mean surface energy matched measurement; other magnets' are untested."}, "notes": ["The slab was started in the crystal's magnetic order, and no other was tried at the face.", "The surface stress is rough: in our test on one face of a metal, it went from 0.8 to 1.9 N/m with the mesh and the thickness.", "The cut breaks 28.6 Y–Mg (3.29 Å) bonds per nm², for the two new faces together.", "The slab's two sides differ, so its energy and stress are their means, and any pair of numbers is in the order of the terminations.", "The slab is bare and stoichiometric. A learned potential (PET-OMat) chose its cut and starting positions, from which r²SCAN relaxed it, with its middle held. A reconstruction may have been missed, and no other thickness was tried."], "caution": "The crystal's structure or ground state is in some doubt; see the notes after the results.", "values": {"mean_surface_energy_J_per_m2": 1.05, "work_function_eV": [3.32, 3.48], "mean_tensile_surface_stress_averaged_over_directions_N_per_m": 1.5, "outer_atoms_move_out_from_slab_middle_A": [{"Y": -0.06}, {"Mg": 0.07}]}, "structure": {"cell": {"a": 3.74, "c": 19.149}, "sites": [["Y", "1a", 0, 0, 0], ["Y", "2g", 0, 0, 0.2054], ["Y", "2g", 0, 0, 0.4089], ["Mg", "2h", 0.5, 0.5, 0.1029], ["Mg", "2h", 0.5, 0.5, 0.3065], ["Al", "1d", 0.5, 0.5, 0.5]], "relaxed_in": "r²SCAN", "starting_structure": "a calculated one from the Alexandria database", "slab": {"atoms": 10, "thickness_A": 19.1, "surface_cell": {"a": 3.74, "b": 3.74, "gamma": 90.0}}}, "ground_state": {"method": "r²SCAN", "program": "dft", "energy_above_hull_meV_per_atom": 9, "magnetic_order": "ferromagnetic", "kind_of_order_is_decided_in_this_method": false}, "notes_on_the_results": {"notes": ["Another cut of this face gives 1.01 J/m², as the mean of its two sides.", "The remaining notes are on the crystal's structure and ground state.", "The magnetic order is undecided, since the lowest states are too close to rank with confidence. DFT often gives a metal weak moments that the real one lacks, so this one's may not be real."]}, "run_times": {"this_property": ["The learned potential PET-OMat, first guess at the structure, which DFT may not use (10 atoms): 9 s on 4 vCPUs (Intel Xeon).", "The learned potential PET-OMat, screening and relaxations of candidate slabs, 3 runs (at most 96 atoms): from 33 s (1 face) to 2.6 min (15 faces) on 16 vCPUs, summing to 3.8 min.", "r²SCAN relaxation in a fixed cell, 4 runs (spin-polarised, cell with vacuum): from 15 s (10 atoms, 100 k-points, 4 steps) to 5.2 min (30 atoms, 20 k-points, 6 steps) on 16 vCPUs, summing to 9.6 min.", "r²SCAN single point, 7 runs (spin-polarised): from 15 s (10 atoms, 900 k-points) to 4.5 min (30 atoms, 45 k-points, cell with vacuum) on 16 vCPUs, summing to 9.6 min.", "Together these used 6.1 vCPU-hours.", "These runs were for 4 cuts of its faces together."]}}